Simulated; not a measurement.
{"material": "Cu(111) on YVO₄(110) (zircon structure)", "family": "metal films on oxides and halides", "design": {"metal": "Cu(111)", "substrate": "YVO4(110)"}, "interface": "Cu(111) on YVO₄(110) (zircon structure)", "metal_structure": "fcc", "model": "A clean film on a clean face, at 0 K. It is strained to a common cell with at least six of its atoms to a layer, and never to a smaller one or a multiple of that, even where the two lattices match, so it usually meets the face at many different sites. The work of adhesion is the work to part them, or twice the metal's surface energy if that is less. The contact angle follows from it by the Young–Dupré equation.", "method": "r²SCAN+rVV10 with PAW at 450 eV, in the DFT code. The learned potential PET-MAD searched for the face's reconstruction and the film's placing, and DFT relaxed the lowest that it found, with the ceramic's lower half held and the film's outer layers rigid. There is no dipole correction. Each material's crystal and surface energy, and an insulator's band edges, were calculated once beforehand, and aren't among this design's timed runs.", "check_against_measurements": {"summary": "The work of adhesion was compared with published wetting, mostly read at second hand (Harding 1970, Ogino 1973, Li 1992, Gladkikh 2015, and others). Nearly all is of liquid drops, whose works were divided by 0.78, the median ratio of the liquids' measured tensions to the calculated surface energies. On 46 pairs, changes were 0.73 J/m² off, against 0.84 for predicting none, but changes of substrate alone were no better than predicting none, and Fe, Co and Ni on silica came out about 1 J/m² too low. So the least change is supported only for a change of metal. A single contact angle, fitted to all pairs, does better, at 0.60. Pairs that reacted in the laboratory were left out, though some are allowed here, such as Ti on MgO. The angle was not scored, and the height and the barrier are unchecked. Three pairs that were found later, on Y₂O₃ and BaTiO₃, were missed by 0.4 to 0.6 J/m², and leave those figures nearly as they are. Only 16 of the listed crystals were compared, so the rest are unchecked, as are films of Sb, Bi and compounds.", "properties": {"work of adhesion": {"bar": "missed, with an error in a change of 0.73 J/m² where at most 0.45 was allowed, and 73% of signs right where 80% were needed", "least_change_taken_as_resolved": "0.8 J/m²"}}, "failed": {"a work of adhesion's change between two substrates": "an error in a change of 0.68 J/m², against a bar of 0.45 and 0.60 for predicting no change"}}, "warnings": ["A barrier below about 1 eV may be no barrier at all, since r²SCAN's Fermi level stops near its own conduction edge, which lies up to 0.8 eV below HSE06's.", "There is no Hubbard U, and no spin unless the metal is a magnet, so electrons that pass to the oxide's cations are poorly described."], "work_of_adhesion_J_per_m2": 0.68, "work_to_part_J_per_m2": 0.68, "work_to_part_before_sides_relax_J_per_m2": 0.84, "work_to_part_by_PET_MAD_J_per_m2": 0.51, "given_back_as_sides_relax_J_per_m2": {"film": 0.04, "ceramic": 0.11}, "contact_angle_degrees": 129, "metal_surface_energy_J_per_m2": 1.85, "ceramic_surface_energy_mean_of_both_faces_J_per_m2": 1.07, "first_layer_above_highest_ceramic_atom_angstrom": 1.99, "first_layer_to_nearest_ceramic_atom": {"Cu–O": {"least_angstrom": 2.03, "mean_angstrom": 2.69, "film_atoms": 18, "film_atoms_near_the_least": 6, "near_means_within_angstrom": 0.35}, "Cu–Y": {"least_angstrom": 3.14, "mean_angstrom": 3.73, "film_atoms": 18, "film_atoms_near_the_least": 4, "near_means_within_angstrom": 0.35}, "Cu–V": {"least_angstrom": 3.15, "mean_angstrom": 3.75, "film_atoms": 18, "film_atoms_near_the_least": 8, "near_means_within_angstrom": 0.35}}, "in_the_top_angstrom_of_a_cell_of_the_bare_face": "2 O and 1 V", "area_angstrom2": 94.5, "film_principal_strains": [0.019, -0.0614], "angle_as_laid_between_film_shortest_in_plane_bond_and_face_shortest_repeat_degrees": 14.2, "k_mesh": [4, 2, 1], "electron_barrier_with_HSE06_edges_eV": 0.37, "ceramic_HSE06_gap_on_its_mesh_eV": 4.5, "barrier_range_over_the_middle_atoms_eV": 0.19, "barrier_definition": "The bulk's HSE06 conduction edge, lined up on the electrostatic potential at the slab's middle atoms, less the slab's r²SCAN+rVV10 Fermi level. The range is the span of those atoms' line-ups. That span is between single sites of a thin, relaxed slab, and isn't the mean's error. In 173 test designs the innermost atoms alone moved the mean by at most about 0.25 eV.", "bulk_HSE06_and_r2SCAN_edges_seconds_on_16_CPUs": 278, "crystals": ["YVO₄ is indexed in I41/amd, with a = 7.105 Å, c = 6.272 Å, as DFT relaxed it. It started from the Crystallography Open Database's entry 9009764, which PET-MAD relaxed first."], "structure_relaxed_by_PET_MAD": {"cell_angstrom": [[3.321, 5.32, 0.0], [-14.445, 5.32, 0.0], [0.0, 0.0, 28.711]], "elements": ["O", "O", "O", "O", "O", "O", "Y", "Y", "Y", "V", "V", "V", "O", "O", "O", "O", "O", "O", "O", "O", "O", "O", "O", "O", "Y", "Y", "Y", "V", "V", "V", "O", "O", "O", "O", "O", "O", "O", "O", "O", "O", "O", "O", "Y", "Y", "Y", "V", "V", "V", "O", "O", "O", "O", "O", "O", "O", "O", "O", "O", "O", "O", "Y", "Y", "Y", "V", "V", "V", "O", "O", "O", "O", "O", "O", "Cu", "Cu", "Cu", "Cu", "Cu", "Cu", "Cu", "Cu", "Cu", "Cu", "Cu", "Cu", "Cu", "Cu", "Cu", "Cu", "Cu", "Cu", "Cu", "Cu", "Cu", "Cu", "Cu", "Cu", "Cu", "Cu", "Cu", "Cu", "Cu", "Cu", "Cu", "Cu", "Cu", "Cu", "Cu", "Cu", "Cu", "Cu", "Cu", "Cu", "Cu", "Cu", "Cu", "Cu", "Cu", "Cu", "Cu", "Cu", "Cu", "Cu", "Cu", "Cu", "Cu", "Cu", "Cu", "Cu", "Cu", "Cu", "Cu", "Cu", "Cu", "Cu", "Cu", "Cu", "Cu", "Cu", "Cu", "Cu", "Cu", "Cu", "Cu", "Cu"], "positions_angstrom": [[-5.544, 6.772, 5.5], [-11.466, 6.772, 5.5], [-2.943, 1.452, 5.5], [-8.184, 9.192, 5.501], [0.339, 3.871, 5.501], [-5.583, 3.871, 5.501], [-9.826, 7.982, 6.578], [-1.302, 2.661, 6.578], [-7.224, 2.661, 6.578], [-5.565, 5.322, 6.372], [-11.487, 5.322, 6.372], [0.357, 5.322, 6.372], [-4.141, 5.684, 7.326], [-10.063, 5.684, 7.326], [1.782, 5.684, 7.326], [-12.914, 4.96, 7.323], [-1.069, 4.96, 7.323], [-6.992, 4.96, 7.323], [-8.25, 7.56, 8.087], [0.273, 2.24, 8.087], [-5.649, 2.24, 8.087], [-5.48, 8.402, 8.085], [-11.402, 8.402, 8.085], [-2.879, 3.082, 8.085], [-8.525, 5.32, 8.95], [3.319, 5.32, 8.95], [-2.603, 5.32, 8.95], [-6.864, 7.98, 9.0], [1.659, 2.66, 9.0], [-4.263, 2.66, 9.0], [-6.654, 6.565, 9.915], [-12.576, 6.565, 9.915], [-0.731, 6.565, 9.915], [-10.393, 4.076, 9.915], [1.451, 4.076, 9.915], [-4.471, 4.076, 9.915], [-10.031, 9.39, 10.614], [-1.501, 4.067, 10.625], [-7.446, 4.079, 10.623], [-3.703, 6.574, 10.615], [-9.609, 6.564, 10.623], [-1.081, 1.242, 10.637], [-5.573, 5.321, 11.483], [-11.484, 5.316, 11.486], [0.364, 5.318, 11.492], [-9.825, 7.979, 11.533], [-1.295, 2.658, 11.547], [-3.914, 7.984, 11.535], [-8.457, 8.426, 12.469], [0.067, 3.104, 12.495], [-5.856, 3.109, 12.455], [-5.279, 7.54, 12.475], [-11.207, 7.532, 12.449], [-2.676, 2.213, 12.466], [-9.913, 4.863, 13.164], [1.917, 4.894, 13.201], [-3.993, 4.878, 13.128], [-7.125, 5.765, 13.175], [-13.067, 5.768, 13.143], [-1.206, 5.748, 13.155], [-6.875, 7.982, 13.97], [1.668, 2.644, 13.964], [-4.276, 2.657, 13.942], [-8.524, 5.32, 14.075], [0.018, -0.031, 14.084], [-2.614, 5.324, 14.053], [-8.324, 3.873, 14.991], [-10.891, 9.111, 14.887], [-2.466, 3.872, 14.967], [-8.738, 6.792, 14.933], [-0.112, 1.391, 15.065], [-2.797, 6.804, 14.907], [-4.378, 8.457, 16.846], [-1.534, 11.383, 17.027], [-2.001, 9.026, 17.06], [-6.238, 10.173, 17.055], [-6.688, 7.806, 17.109], [-3.818, 10.783, 17.072], [-8.526, 9.579, 17.012], [-5.695, 12.528, 16.884], [-10.394, 11.401, 16.947], [-10.886, 8.992, 16.895], [-8.07, 11.935, 17.039], [-12.772, 10.775, 17.068], [-9.897, 13.754, 17.093], [-14.605, 12.516, 17.073], [-15.051, 10.172, 17.017], [-12.242, 13.131, 16.949], [-16.943, 11.992, 16.9], [-14.107, 14.881, 16.928], [-3.31, 9.498, 19.095], [-3.793, 7.161, 18.99], [-0.937, 10.093, 19.071], [-5.172, 11.293, 19.065], [-5.628, 8.91, 19.09], [-2.807, 11.858, 19.131], [-7.5, 10.685, 19.111], [-8.004, 8.325, 19.093], [-9.352, 12.448, 19.104], [-9.86, 10.107, 19.02], [-7.0, 13.062, 19.004], [-11.698, 11.871, 19.062], [-12.165, 9.494, 19.091], [-13.545, 13.649, 19.054], [-14.043, 11.273, 19.127], [-11.222, 14.232, 19.096], [-15.903, 13.048, 19.095], [-16.401, 10.705, 19.016], [-2.262, 10.594, 21.155], [-2.751, 8.229, 21.155], [-3.24, 5.865, 21.155], [-4.116, 12.367, 21.155], [-4.605, 10.003, 21.155], [-5.094, 7.638, 21.155], [-6.459, 11.776, 21.155], [-6.948, 9.412, 21.155], [-8.313, 13.55, 21.155], [-8.802, 11.185, 21.155], [-9.291, 8.82, 21.155], [-10.656, 12.958, 21.155], [-11.145, 10.594, 21.155], [-12.51, 14.732, 21.155], [-12.999, 12.367, 21.155], [-13.488, 10.003, 21.155], [-14.853, 14.141, 21.155], [-15.342, 11.776, 21.155], [-4.15, 8.623, 23.211], [-1.318, 11.579, 23.211], [-1.807, 9.214, 23.211], [-6.004, 10.397, 23.211], [-6.493, 8.032, 23.211], [-3.661, 10.988, 23.211], [-8.347, 9.806, 23.211], [-5.515, 12.761, 23.211], [-10.201, 11.579, 23.211], [-10.69, 9.214, 23.211], [-7.858, 12.17, 23.211], [-12.544, 10.988, 23.211], [-9.712, 13.944, 23.211], [-14.398, 12.761, 23.211], [-14.887, 10.397, 23.211], [-12.055, 13.352, 23.211], [-16.742, 12.17, 23.211], [-13.909, 15.126, 23.211]]}, "structure_relaxed_by_DFT": {"cell_angstrom": [[3.321, 5.32, 0.0], [-14.445, 5.32, 0.0], [0.0, 0.0, 28.711]], "elements": ["O", "O", "O", "O", "O", "O", "Y", "Y", "Y", "V", "V", "V", "O", "O", "O", "O", "O", "O", "O", "O", "O", "O", "O", "O", "Y", "Y", "Y", "V", "V", "V", "O", "O", "O", "O", "O", "O", "O", "O", "O", "O", "O", "O", "Y", "Y", "Y", "V", "V", "V", "O", "O", "O", "O", "O", "O", "O", "O", "O", "O", "O", "O", "Y", "Y", "Y", "V", "V", "V", "O", "O", "O", "O", "O", "O", "Cu", "Cu", "Cu", "Cu", "Cu", "Cu", "Cu", "Cu", "Cu", "Cu", "Cu", "Cu", "Cu", "Cu", "Cu", "Cu", "Cu", "Cu", "Cu", "Cu", "Cu", "Cu", "Cu", "Cu", "Cu", "Cu", "Cu", "Cu", "Cu", "Cu", "Cu", "Cu", "Cu", "Cu", "Cu", "Cu", "Cu", "Cu", "Cu", "Cu", "Cu", "Cu", "Cu", "Cu", "Cu", "Cu", "Cu", "Cu", "Cu", "Cu", "Cu", "Cu", "Cu", "Cu", "Cu", "Cu", "Cu", "Cu", "Cu", "Cu", "Cu", "Cu", "Cu", "Cu", "Cu", "Cu", "Cu", "Cu", "Cu", "Cu", "Cu", "Cu"], "positions_angstrom": [[-5.544, 6.772, 5.5], [-11.466, 6.772, 5.5], [-2.943, 1.452, 5.5], [-8.184, 9.192, 5.501], [0.339, 3.871, 5.501], [-5.583, 3.871, 5.501], [-9.826, 7.982, 6.578], [-1.302, 2.661, 6.578], [-7.224, 2.661, 6.578], [-5.565, 5.322, 6.372], [-11.487, 5.322, 6.372], [0.357, 5.322, 6.372], [-4.141, 5.684, 7.326], [-10.063, 5.684, 7.326], [1.782, 5.684, 7.326], [-12.914, 4.96, 7.323], [-1.069, 4.96, 7.323], [-6.992, 4.96, 7.323], [-8.25, 7.56, 8.087], [0.273, 2.24, 8.087], [-5.649, 2.24, 8.087], [-5.48, 8.402, 8.085], [-11.402, 8.402, 8.085], [-2.879, 3.082, 8.085], [-8.525, 5.32, 8.95], [3.319, 5.32, 8.95], [-2.603, 5.32, 8.95], [-6.864, 7.98, 9.0], [1.659, 2.66, 9.0], [-4.263, 2.66, 9.0], [-6.654, 6.565, 9.915], [-12.576, 6.565, 9.915], [-0.731, 6.565, 9.915], [-10.393, 4.076, 9.915], [1.451, 4.076, 9.915], [-4.471, 4.076, 9.915], [-10.03, 9.386, 10.569], [-1.504, 4.069, 10.583], [-7.44, 4.076, 10.578], [-3.7, 6.575, 10.57], [-9.606, 6.564, 10.576], [-1.089, 1.245, 10.587], [-5.57, 5.324, 11.492], [-11.478, 5.316, 11.492], [0.364, 5.318, 11.505], [-9.82, 7.977, 11.5], [-1.3, 2.658, 11.514], [-3.906, 7.984, 11.502], [-8.453, 8.411, 12.439], [0.062, 3.086, 12.465], [-5.852, 3.098, 12.428], [-5.268, 7.55, 12.449], [-11.195, 7.537, 12.426], [-2.67, 2.225, 12.448], [-9.925, 4.856, 13.107], [1.91, 4.864, 13.122], [-4.011, 4.884, 13.078], [-7.114, 5.768, 13.11], [-13.042, 5.757, 13.067], [-1.198, 5.766, 13.095], [-6.864, 7.979, 13.961], [1.667, 2.625, 13.955], [-4.267, 2.674, 13.95], [-8.523, 5.321, 14.001], [0.026, -0.057, 13.987], [-2.615, 5.343, 13.981], [-8.354, 3.905, 14.958], [-10.923, 9.119, 14.853], [-2.49, 3.919, 14.93], [-8.702, 6.769, 14.897], [-0.074, 1.32, 15.003], [-2.762, 6.798, 14.876], [-4.344, 8.499, 16.842], [-1.502, 11.422, 16.998], [-1.97, 9.063, 17.037], [-6.208, 10.218, 17.065], [-6.655, 7.846, 17.087], [-3.782, 10.823, 17.06], [-8.499, 9.624, 16.999], [-5.656, 12.572, 16.854], [-10.356, 11.454, 16.943], [-10.858, 9.036, 16.878], [-8.033, 11.98, 17.023], [-12.738, 10.831, 17.045], [-9.869, 13.801, 17.069], [-14.569, 12.563, 17.062], [-15.016, 10.22, 16.996], [-12.214, 13.193, 17.01], [-16.908, 12.039, 16.886], [-14.078, 14.924, 16.925], [-3.301, 9.51, 19.068], [-3.783, 7.171, 18.987], [-0.933, 10.11, 19.058], [-5.159, 11.307, 19.044], [-5.618, 8.925, 19.079], [-2.797, 11.875, 19.112], [-7.496, 10.703, 19.1], [-7.991, 8.337, 19.072], [-9.344, 12.468, 19.083], [-9.85, 10.118, 19.01], [-6.988, 13.078, 18.993], [-11.685, 11.881, 19.055], [-12.156, 9.512, 19.071], [-13.544, 13.668, 19.065], [-14.032, 11.289, 19.107], [-11.209, 14.247, 19.081], [-15.897, 13.061, 19.077], [-16.388, 10.715, 18.997], [-2.287, 10.574, 21.136], [-2.776, 8.21, 21.136], [-3.265, 5.845, 21.136], [-4.141, 12.348, 21.136], [-4.63, 9.983, 21.136], [-5.119, 7.618, 21.136], [-6.484, 11.756, 21.136], [-6.973, 9.392, 21.136], [-8.338, 13.53, 21.136], [-8.827, 11.165, 21.136], [-9.316, 8.801, 21.136], [-10.681, 12.939, 21.136], [-11.17, 10.574, 21.136], [-12.535, 14.712, 21.136], [-13.024, 12.348, 21.136], [-13.513, 9.983, 21.136], [-14.878, 14.121, 21.136], [-15.367, 11.756, 21.136], [-4.175, 8.604, 23.192], [-1.343, 11.559, 23.192], [-1.832, 9.195, 23.192], [-6.029, 10.377, 23.192], [-6.518, 8.012, 23.192], [-3.686, 10.968, 23.192], [-8.372, 9.786, 23.192], [-5.54, 12.742, 23.192], [-10.226, 11.559, 23.192], [-10.715, 9.195, 23.192], [-7.883, 12.15, 23.192], [-12.569, 10.968, 23.192], [-9.737, 13.924, 23.192], [-14.423, 12.742, 23.192], [-14.912, 10.377, 23.192], [-12.08, 13.333, 23.192], [-16.766, 12.15, 23.192], [-13.934, 15.106, 23.192]]}, "run_times": ["search of a film's placings with PET-MAD (144 atoms): 162 s on 16 vCPUs (AMD EPYC).", "r²SCAN+rVV10 relaxation of a slab, 5 runs (72 to 144 atoms): 35 to 395 s each on 16 vCPUs (AMD EPYC, Intel Xeon).", "r²SCAN+rVV10 levels of a slab (144 atoms): 180 s on 16 vCPUs (AMD EPYC)."]}